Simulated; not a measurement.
{"formula": "Ca2HfTaN4", "space_group": "P2/m", "property": "orbital make-up of the electronic states", "method": {"name": "r²SCAN, with Löwdin's projections of the states", "program": "our DFT code", "known_error": "In our tests on 61 crystals, our DFT code and VASP agreed within 0.05 eV on a centre and 1 point on a share nine times in ten, but another choice of orbitals often changes a share by 10 to 60% of itself, and typically moves a centre by 0.1 eV, or by 0.3 for an early metal's d and 0.7 for a metal's p."}, "notes": ["Our DFT code projects the states on free atoms' orbitals, made orthogonal by Löwdin's method, and our own script averages over energy, so counts and shares are approximate.", "A shell's centre is the mean energy of the middle 80% of its filled states, over all its element's atoms, and its marks are the means around their 10% and 90% points. Its count includes its share of the bonds, so a formally empty shell has one too.", "What a shell has below the lowest energy that is counted, as in the 2s bands of N, O and F, is left out, so its count can be short.", "Energies are from the Fermi level, and states are counted down to −12 eV. A shell may have gaps between its marks, so its centre is a mean and needn't be a level. Weight in a distant band can pull a mark far out, and the centre too.", "Densities of states are of both spins, and are converged to about 5%, except beside narrow peaks and in dips. Those at the Fermi level are averaged over about 0.1 eV, so beside a steep edge they take in its tail.", "The rest of the states lies in shells that aren't named, such as most elements' outer s, or in no orbital, as between the atoms. Most metals' empty p shells aren't projected on, so their neighbours' counts and shares take in part of that weight.", "The empty d shell of Ca is projected on for the shares, and not for the counts.", "The d shell of Ca is wide enough to take in part of the neighbours' states, so its weight at the Fermi level can be too high.", "These states are calculated without spin–orbit coupling, which would split Hf 5d and Ta 5d."], "values": {"filled_shells": {"Hf 5d": {"electrons_per_atom": 2.1, "centre_eV": -4.82, "lower_mark_eV": -6.5, "upper_mark_eV": -2.1}, "Ta 5d": {"electrons_per_atom": 2.9, "centre_eV": -4.92, "lower_mark_eV": -6.5, "upper_mark_eV": -1.2}, "N 2p": {"electrons_per_atom": 4.4, "centre_eV": -4.43, "lower_mark_eV": -6.2, "upper_mark_eV": -2.9}}, "states_at_the_fermi_level_per_eV_per_atom": 0.19, "mean_states_per_eV_per_atom_in_ranges_from_the_fermi_level": {"−1.5 to 0 eV": 0.083, "−0.3 to 0 eV": 0.16, "0 to 0.3 eV": 0.23, "0 to 1.5 eV": 0.3}, "shares_at_the_fermi_level_percent": {"Ta 5d": 40, "N 2p": 20, "Ca 3d": 20, "Hf 5d": 15, "the rest": 5}, "states_at_the_fermi_level_per_eV_per_atom_of_its_element": {"Ca 3d": 0.15, "Hf 5d": 0.22, "Ta 5d": 0.61, "N 2p": 0.077}}, "structure": {"cell": {"a": 5.576, "b": 3.217, "c": 5.854, "beta": 108.44}, "sites": [["Ca", "1a", 0, 0, 0], ["Ca", "1e", 0.5, 0.5, 0], ["Hf", "1f", 0, 0.5, 0.5], ["Ta", "1g", 0.5, 0, 0.5], ["N", "2m", 0.2456, 0, 0.7116], ["N", "2n", 0.2691, 0.5, 0.2882]], "relaxed_in": "r²SCAN", "starting_structure": "a calculated one from the Alexandria database"}, "ground_state": {"method": "r²SCAN", "program": "our DFT code", "energy_above_hull_meV_per_atom": 2, "magnetic_order": "none"}, "notes_on_the_results": {"notes": ["Within 1.5 eV of the Fermi level the density of states, per eV and atom and averaged over about 0.1 eV, is highest (0.39) at +0.95 eV. Unaveraged, it is under 0.002, as in a gap or a very light band, from about −1.99 to −1.34 eV."]}, "run_times": {"this_property": ["Our DFT code, r²SCAN single point with density of states, 2 runs (8 atoms, 539 k-points, 3,120-point k-mesh for the density of states): 25 to 26 s each on 16 vCPUs (AMD EPYC).", "Of these, the runs added for the analysis of the shells (methods run: r²SCAN) used 6.9 vCPU-minutes.", "Of these, the runs added for the analysis of the Fermi level (methods run: r²SCAN) used 6.7 vCPU-minutes.", "A calculation may also rest on runs that weren't added for it."]}}